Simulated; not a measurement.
{"formula": "Y2Zr2O7", "space_group": "C2/m", "property": "electronic permittivity and Born charges", "method": {"name": "HSE06 perturbation theory, with the ions held, on the structure from r²SCAN", "program": "dft", "known_error": "In our tests of HSE06 on 19 crystals without moments, the electronic permittivity was typically 2% from the measured one, and at worst 35% too low."}, "notes": ["The indices and the reflectance, at normal incidence, hold well below the gap and above the vibrations, and the polarisability is by Clausius and Mossotti's relation. A single permittivity is a mean over directions, and the single index and the reflectance follow from the mean electronic permittivity. The principal indices are listed lowest first, and the birefringence is their spread.", "Tensors have x along a and y in the plane of a and b, and a Born tensor is that of the atom at its site's listed position, with a row for each direction of the field. An element's sites are numbered in the structure's order.", "The structure's stability wasn't tested in HSE06.", "The remaining notes are on the crystal's structure and ground state.", "The gap in r²SCAN is typically 20 to 30% too narrow, by our tests."], "caution": "The crystal's structure or ground state is in some doubt; see the notes after the results.", "values": {"electronic_permittivity": 3.35, "refractive_index": 1.83, "principal_refractive_indices": [1.81, 1.816, 1.868], "birefringence": 0.058, "reflectance_below_the_gap": 0.086, "electronic_polarisability_Å3_per_formula_unit": 18.8, "electronic_permittivity_tensor": [[3.48, 0, -0.03], [0, 3.3, 0], [-0.03, 0, 3.28]], "born_charges_e": [{"site": "Y", "mean": 3.75, "tensor": [[3.91, 0, 0.03], [0, 3.72, 0], [0.07, 0, 3.64]]}, {"site": "Zr", "mean": 4.57, "tensor": [[5.28, 0, -0.3], [0, 4.17, 0], [-0.33, 0, 4.26]]}, {"site": "O1", "mean": -2.56, "tensor": [[-5.13, 0, 1.17], [0, -1.07, 0], [1.44, 0, -1.48]]}, {"site": "O2", "mean": -2.41, "tensor": [[-2.33, 0, -0.58], [0, -1.87, 0], [-0.48, 0, -3.02]]}, {"site": "O3", "mean": -2.32, "tensor": [[-2.15, 0.28, 0.13], [0.38, -2.74, 1.28], [0.01, 1.23, -2.07]]}]}, "structure": {"cell": {"a": 6.941, "b": 9.44, "c": 5.564, "beta": 99.84}, "sites": [["Y", "4g", 0, 0.3087, 0], ["Zr", "4i", 0.2569, 0, 0.4007], ["O", "2c", 0, 0, 0.5], ["O", "4i", 0.442, 0, 0.7315], ["O", "8j", 0.2328, 0.1742, 0.2009]], "relaxed_in": "r²SCAN", "starting_structure": "a calculated one from the Materials Project"}, "ground_state": {"method": "r²SCAN", "program": "dft", "energy_above_hull_meV_per_atom": 127, "magnetic_order": "none"}, "notes_on_the_results": {"notes": ["The remaining notes are on the crystal's structure and ground state.", "Another structure of this formula, one from the Materials Project in space group Fd-3m, lies 73 meV per atom below the crystal."]}, "run_times": {"this_property": ["HSE06 single point (11 atoms, 18 k-points): 8 s on 16 vCPUs (AMD EPYC).", "HSE06 DFPT permittivity and Born charges with their ground state (11 atoms, 18 k-points, further k-points of its own for the field's response): 44 s on 16 vCPUs (Intel Xeon).", "Together these used 14 vCPU-minutes."]}}